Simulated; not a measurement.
{"step": "CH3CH2CH3* → CH3CH2CH2* + H*", "face": "Al₃Sc(111)", "about": "Part of a network of reactions for the thermal atomic layer deposition of Al3Sc on itself. The slab was cut from the crystal at rev-vdW-DF2's lattice (a = 4.094 Å), and is 7.3 Å thick, with its lowest 50% of atoms held and Al and Sc outermost. In rev-vdW-DF2 it had the lowest surface energy of 9 endings of 5 low-index faces that aren't polar, each in its smallest cell, at chemical potentials midway between those of the film's equilibria with its two neighbouring solids. In rev-vdW-DF2's tests of this slab with Cl, CO and an adatom, a finer k-mesh than the energies' moved an energy of adsorption by up to 0.03 eV (2.3%), a wider cell (where the site was the same) by 0.04 eV (2.8%), and more held layers by 0.11 eV (7.6%), where the percentages are of those energies' mean size.", "method": "Plane-wave PAW DFT in our DFT code. rev-vdW-DF2 made the structures and vibrations, from starts that learned potentials proposed, and r²SCAN+rVV10, optB88-vdW and RPBE are single points on those structures. optB88-vdW is close kin to rev-vdW-DF2, so their agreement shows little, and RPBE has no dispersion, so it binds large fragments too weakly. A star marks what is adsorbed. Each fragment is alone in its cell on a clean face, where a film that grows is crowded and rough. Energies are electronic, with no zero-point energy unless they say so. The slab is Al48Sc16, with its lowest 32 atoms held, in a cell of 1.16 nm² by 25 Å, with a dipole correction. Its k-mesh is 2×2 shifted for structures and 3×3 shifted for energies, which are extrapolated from a Gaussian smearing of 0.2 eV. Each energy had a search for lower electronic states. rev-vdW-DF2's also tested for a magnet, and the other methods have spin only where it found one. Wavenumbers are with the slab held still, so by the reduced mass the stretch of a bond to one of its atoms is too low, by up to about half where that atom is much the lighter. Reactants and products are each at their lowest found, and apart, from runs that aren't among those timed here. Free molecules and solids were relaxed in rev-vdW-DF2 too, in cells and meshes of their own, and each method has one cutoff for them and the slab. Atoms count as bonded within 1.22 times the sum of their covalent radii plus 0.1 Å, and hollows of different stacking aren't told apart.", "search": "The learned potential PET-MAD began 18 scans and 40 guesses with the bonds half made, and refined the lowest, which it also tried at 24 other places. Another learned potential climbed from 32 copies of the lowest tops. DFT tried 4 of the lowest paths, and a lower one may exist. Moves between sites and conformers are taken to be faster than the step. One calculator jumped between all these structures, which is the likely cause of any warning on its trajectory's energy.", "known_errors": ["Against 15 barriers of small molecules on Ru, Rh, Ir and NiAl, derived from measurements (three are those of functionals that match molecular beams, one of them RPBE), the mean absolute error was 0.41 eV (46% of the mean size) in rev-vdW-DF2, 0.50 (55%) in r²SCAN+rVV10, 0.35 (39%) in optB88-vdW and 0.16 (18%) in RPBE. On average rev-vdW-DF2 put the 7 from the gas 0.56 eV (77%) too low, the 5 splittings on the surface 0.29 eV (31%) too low and the 3 recombinations 0.28 eV (22%) too high. In rev-vdW-DF2, 29 differences between them of over 0.2 eV (0.87 on average) were 58% off, and 86% had the right sign. So rev-vdW-DF2 missed our pass mark (0.2 eV and 25%, with differences under 50% off and 85% right in sign). RPBE met it. Trends between faces are barely tested. No measured case had a halogen, a precursor or a large ligand, or was on Mo or a silicide.", "A random 162 steps were searched again on PET-MAD alone, about three times as hard and from another seed. In rev-vdW-DF2 its top was over 0.1 eV lower (about 14% of a typical barrier) in 24, and that much higher in 11. Only 10 of the lower ones were converged saddles that lead to the products, and those were at most 0.5 eV lower.", "As a test of the program alone, VASP made r²SCAN+rVV10 single points on the same structures for 1099 steps of smaller fragments without spin. Its barriers differed from our DFT code's by a mean 0.004 eV (0.6% of their mean size), and by at most 0.03."], "outcome": "The top is a saddle that was converged on DFT's forces, with a negative curvature along its mode. DFT relaxations from its two sides gave the structures before and after it. Those could stop at 0.05 eV/Å, so either may be a shelf and no true minimum.", "top_above_the_reactants_eV": {"rev-vdW-DF2": 1.34, "r²SCAN+rVV10": 1.4, "optB88-vdW": 1.38, "RPBE": 1.64, "range": "0.30 eV, 21% of their mean size (0.06 eV without RPBE)"}, "top_above_the_free_molecule_eV": {"rev-vdW-DF2": 0.95, "r²SCAN+rVV10": 1.0, "optB88-vdW": 0.94, "RPBE": 1.77, "range": "0.83 eV, 71% of their mean size (0.06 eV without RPBE)", "signs": "agree"}, "reaction_energy_eV": {"rev-vdW-DF2": 0.09, "r²SCAN+rVV10": 0.01, "optB88-vdW": 0.12, "RPBE": 0.41, "range": "0.40 eV, 254% of their mean size (0.11 eV without RPBE)", "signs": "too near zero to tell"}, "rates": {"about": "By transition-state theory, at kT/h over the highest in free energy of the top and the two sides, with no tunnelling, diffusion or count of equivalent paths. Where two fragments meet, a constant is per site, and is to be multiplied by both coverages. The adsorbate's atoms vibrate harmonically on a rigid slab, with imaginary modes and those under 50 cm⁻¹ raised to that, which understates the entropy of what is loosely bound.", "°C": [200, 300, 400], "forward": {"rev-vdW-DF2_zero_point_change_to_the_top_eV": -0.22, "rev-vdW-DF2_prefactor_over_the_top_at_300_°C_per_s": "5.6e+11", "log10_rate_constant_per_s": {"rev-vdW-DF2": [-0.2, 1.9, 3.4], "r²SCAN+rVV10": [-0.8, 1.4, 3.0], "optB88-vdW": [-0.6, 1.6, 3.2], "RPBE": [-3.3, -0.7, 1.2], "range": [3.1, 2.6, 2.2], "range_without_RPBE": [0.6, 0.5, 0.4]}}, "backward": {"rev-vdW-DF2_zero_point_change_to_the_top_eV": -0.08, "rev-vdW-DF2_prefactor_over_the_top_at_300_°C_per_s": "2.2e+13", "log10_rate_constant_per_s": {"rev-vdW-DF2": [0.8, 3.1, 4.7], "r²SCAN+rVV10": [-0.6, 1.9, 3.6], "optB88-vdW": [0.8, 3.0, 4.6], "RPBE": [1.1, 3.3, 4.8], "range": [1.7, 1.4, 1.2], "range_without_RPBE": [1.4, 1.2, 1.1]}}, "from_the_gas": {"about": "Of an ideal gas that is trapped at every collision, and then either leaves or takes this step, on 15 sites a nm².", "collisions_per_site_and_s_at_10_Pa": [12000.0, 11000.0, 10000.0], "log10_chance_per_collision": {"rev-vdW-DF2": [-11.7, -10.1, -9.0], "r²SCAN+rVV10": [-12.2, -10.6, -9.4], "optB88-vdW": [-11.6, -10.0, -8.9], "RPBE": [-20.5, -17.4, -15.2], "range": [8.9, 7.4, 6.3], "range_without_RPBE": [0.6, 0.6, 0.5]}}}, "in_rev-vdW-DF2": {"apart": {"CH3CH2CH3*": "no bond to the slab", "CH3CH2CH2*": "C to 1 Al and 1 Sc; C to 1 Sc; H to 1 Sc (×2)", "H*": "H to 2 Al and 1 Sc"}, "along_the_path": {"before": {"eV_against_the_top_on_the_structures_mesh": -1.32, "parting_C8–H10_Å": 1.1, "bonded": "no bond to the slab"}, "top": {"eV_against_the_top_on_the_structures_mesh": 0.0, "parting_C8–H10_Å": 1.77, "bonded": "C to 1 Sc (×2); H to 1 Sc; H to 1 Al and 1 Sc"}, "after": {"eV_against_the_top_on_the_structures_mesh": -1.13, "parting_C8–H10_Å": 2.91, "bonded": "C to 1 Sc; H to 1 Sc; C to 1 Al and 1 Sc; H to 2 Al and 1 Sc"}}, "at_the_top": {"bonds_to_the_slab_Å": {"C5–Sc(s)": [2.65], "H6–Sc(s)": [2.08], "C8–Sc(s)": [2.45], "H10–Al(s)": [1.81], "H10–Sc(s)": [1.93]}, "own_bonds_Å": {"C1–C5": 1.53, "C5–H6": 1.19, "C5–C8": 1.48}, "bader_charge_e": -0.91, "bader_charges_e": {"C1": 0.03, "C5": -0.02, "C8": -0.23}, "work_function_eV": {"clean": 4.43, "with_it": 4.03}, "d_band_centre_of_the_bonded_atoms_when_clean_eV": 1.95, "largest_move_of_a_slab_atom_Å": 0.36, "wavenumbers_cm-1": "570i 26 69 105 141 216 240 328 367 418 659 741 898 954 1004 1037 1102 1151 1244 1285 1305 1352 1401 1428 1437 1459 1986 2935 2957 3001 3004 3014 3079", "structure_Å": "C1 0.00 0.00 3.44; H2 0.38 -0.97 3.07; H3 0.26 0.09 4.50; H4 -1.10 -0.01 3.34; C5 0.63 1.15 2.66; H6 0.04 1.11 1.62; H7 0.27 2.13 3.01; C8 2.10 1.12 2.53; H9 2.63 2.00 2.91; H10 3.16 1.31 1.13; H11 2.57 0.18 2.85; Sc(s) 1.52 0.99 0.16; Al(s) 4.43 0.91 -0.09"}}, "notes": ["In RPBE the reactant lies above the free molecule at this structure, so that method's rates here mean little.", "No barrier was sought between the gas and its adsorbed state."], "run_times": ["a search for a fragment's poses with the learned potential PET-MAD (75 atoms): 572 s on 16 vCPUs (AMD EPYC).", "a search for a step's saddles with the learned potential PET-MAD (75 atoms): 1,423 s on 16 vCPUs (AMD EPYC).", "rev-vdW-DF2 search for a saddle and its ends in our DFT code, with the learned potential PET-MAD choosing the steps, 2 runs (75 atoms): 672 to 988 s each on 16 vCPUs (AMD EPYC).", "rev-vdW-DF2 relaxation of a slab in our DFT code (64 atoms): 17 s on 16 vCPUs (AMD EPYC).", "rev-vdW-DF2 single point on a slab in our DFT code, with a search for lower electronic states, 3 runs (64 to 75 atoms): 14 to 294 s each on 16 vCPUs (AMD EPYC).", "r²SCAN+rVV10 single point on a slab in our DFT code, with a search for lower electronic states, 2 runs (64 to 75 atoms): 59 to 100 s each on 16 vCPUs (AMD EPYC).", "optB88-vdW single point on a slab in our DFT code, with a search for lower electronic states, 2 runs (64 to 75 atoms): 23 to 45 s each on 16 vCPUs (AMD EPYC).", "RPBE single point on a slab in our DFT code, with a search for lower electronic states, 2 runs (64 to 75 atoms): 12 to 37 s each on 16 vCPUs (AMD EPYC).", "searches for saddles and their ends with a learned potential, and not DFT (75 atoms): 24 s on one shared H100.", "rev-vdW-DF2 force constants of an adsorbate by finite differences in our DFT code, 2 runs (75 atoms): 462 to 538 s each on 16 vCPUs (AMD EPYC)."]}